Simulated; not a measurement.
{"material": "amorphous Zr₅₇Ti₄₃ oxide", "family": "amorphous high-κ oxides", "design": {"base": "Zr", "second": "Ti", "second_percent": 43, "third": null, "third_percent": 0, "fourth": null, "fourth_percent": 0, "nitrogen": 0}, "nominal_atomic_percent": {"O": 66.67, "Ti": 14.33, "Zr": 19.0}, "method": "One cell of this glass, which learned potentials quenched from the melt and DFT then relaxed. One cell's values scatter about the glass's. Springs kept the hot anions from pairing. So fast a quench leaves more disorder than a real glass has, and the composition may really crystallise or unmix. VASP then calculated the cells in r²SCAN+rVV10 at one k-point, without spin. A cell counts as relaxed if no force is over 0.15 eV/Å. A learned potential proposes how the ions follow a strain or a field, and directions in which it slides are pinned. That can leave one cell's modulus a fifth too high. The moduli are Voigt's averages, an upper bound. Neighbours are counted within 1.32 times the cation's usual distance to its three nearest anions, and their means are over the cations. The mean bond length averages each kind of bond's median. The formation energy is from the elements' crystals and molecules, whose runs had their own cutoff and k-meshes, with no correction. The electrons' responses are plain r²SCAN's. The spectrum is of independent electrons on a finer mesh, with the empty bands raised by HSE06's shift. Tauc's line is fitted where α is 30,000 to 200,000 per cm, and no gap is given where it ends well below the cells' lowest transitions. The index is at 633 nm, from ε∞ in a finite field, with that spectrum's dispersion.", "check_against_measurements": {"summary": "Against measurements on dense films and bulk glasses of oxides and oxynitrides, this method's mean error, and its root-mean-square error in a change, were: density 1% low and 5% (45 cases); Young's modulus 18% low and 21% (29 cases); index 1% high and 3% (34 cases); dielectric constant κ 3% low and 37% (76 cases); Tauc gap 13% low and 23% (31 cases, and 1 with no value). Over amorphous materials of all sorts, they were 1% high and 2% for 50 bond lengths, and 1% high and 13% for 53 coordination numbers. No formation energy or thermal conductivity was compared.", "properties": {"density": {"bar": "met", "least_change_taken_as_resolved": "12%"}, "Young's modulus": {"bar": "missed, with an error in a change of 21% (23% among films), against a bar of 11% and 64% for predicting no change", "least_change_taken_as_resolved": "26%"}, "refractive index": {"bar": "missed, with an error in a change of 4.1% among films, against a bar of 3.5% and 19% for predicting no change", "least_change_taken_as_resolved": "7%"}, "dielectric constant κ": {"bar": "missed, with an error in a change of 37% (45% among films), against a bar of 15% and 90% for predicting no change", "least_change_taken_as_resolved": "57%"}, "Tauc gap": {"bar": "missed, with an error in a change of 23%, against a bar of 9% and 39% for predicting no change", "least_change_taken_as_resolved": "26%"}, "mean bond length": {"bar": "missed, with an error in a change of 2.7% among films, against a bar of 2% and 22% for predicting no change", "least_change_taken_as_resolved": "4%"}, "mean coordination number": {"bar": "missed, with an error in a change of 13% (15% among films), against a bar of 10% and 69% for predicting no change", "least_change_taken_as_resolved": "17%"}}}, "known_limit": "In the comparison with measurements, five of nine films with much La or Zr had a calculated κ of 1.6 to 1.8 times the measured one, though two of LaLuO₃ had a third too little. So a rise in κ that comes from adding either may not be real.", "atoms_in_the_cell": {"O": 68, "Ti": 15, "Zr": 19}, "density_g_per_cm3": 4.941, "mean_coordination": 6.382, "mean_bond_length_angstrom": 2.067, "formation_energy_ev_per_atom": -3.517, "static_dielectric_constant": 26.192, "refractive_index": 2.312, "tauc_gap_ev": 4.219, "electronic_dielectric_constant": 5.096, "hse06_gap_between_levels_at_gamma_ev": 4.004, "failures": ["It gave no elastic constants. They came out unstable, which this method's noise can cause."], "structure_from_the_learned_potential": {"cubic_cell_side_angstrom": 10.613, "positions_angstrom": {"O": [[6.781, 9.507, 5.151], [5.066, 5.342, 8.557], [6.044, 0.196, 3.185], [5.318, 7.801, 7.148], [6.553, 4.484, 3.514], [4.251, 6.87, 10.574], [1.686, 4.719, 3.027], [7.959, 1.65, 3.723], [2.235, 2.534, 1.214], [2.088, 1.879, 7.348], [8.836, 0.634, 6.093], [10.202, 8.648, 9.964], [7.851, 0.954, 10.488], [5.768, 1.952, 1.061], [2.205, 0.629, 3.049], [4.457, 4.24, 0.525], [3.461, 5.089, 5.367], [0.796, 8.158, 4.403], [6.539, 7.225, 4.078], [8.118, 9.643, 9.126], [9.149, 4.885, 2.458], [0.651, 0.205, 5.497], [4.231, 3.379, 3.227], [0.933, 6.936, 2.178], [10.588, 9.52, 1.763], [7.469, 7.289, 10.201], [2.077, 0.852, 9.8], [1.689, 2.912, 5.194], [5.423, 1.754, 5.105], [8.589, 7.402, 2.438], [0.613, 8.712, 6.862], [2.2, 9.157, 0.538], [10.222, 1.637, 8.374], [3.987, 6.078, 2.867], [4.495, 0.991, 9.016], [0.15, 2.658, 2.689], [7.828, 4.512, 10.194], [5.429, 8.664, 1.936], [3.15, 9.977, 7.408], [2.887, 7.472, 6.069], [6.173, 0.436, 7.046], [5.346, 9.279, 9.815], [2.216, 7.922, 8.932], [3.164, 8.53, 3.715], [8.621, 8.492, 6.804], [10.449, 6.471, 8.138], [3.737, 0.315, 1.036], [6.968, 3.363, 6.185], [0.943, 5.804, 5.837], [0.675, 3.794, 7.446], [0.135, 3.456, 10.29], [9.105, 9.244, 4.123], [5.837, 5.585, 6.116], [8.585, 6.05, 5.082], [1.92, 5.594, 0.07], [2.903, 3.426, 9.335], [2.711, 5.582, 7.87], [3.682, 0.119, 5.016], [9.975, 6.161, 0.271], [7.996, 10.045, 1.641], [8.411, 2.679, 1.501], [7.888, 6.177, 7.606], [8.872, 3.824, 7.991], [10.257, 0.904, 0.249], [6.846, 2.447, 8.872], [6.497, 6.065, 1.576], [4.16, 3.192, 6.807], [9.641, 3.412, 5.172]], "Ti": [[5.051, 4.903, 2.191], [4.331, 6.29, 6.959], [1.25, 2.362, 8.986], [10.314, 8.198, 2.936], [9.164, 10.098, 0.169], [1.392, 7.11, 7.335], [7.772, 5.929, 3.487], [2.383, 3.941, 6.62], [7.226, 1.289, 1.81], [9.751, 9.652, 5.773], [3.545, 5.176, 9.72], [8.177, 5.873, 0.625], [9.155, 3.073, 3.281], [5.679, 7.755, 0.352], [6.96, 0.768, 5.215]], "Zr": [[1.445, 0.405, 1.176], [7.139, 8.991, 3.176], [1.132, 7.518, 0.075], [2.295, 6.5, 4.054], [2.295, 2.759, 3.296], [5.31, 3.798, 5.079], [6.516, 0.379, 9.004], [0.533, 4.672, 1.32], [6.963, 7.455, 6.08], [10.602, 1.975, 6.335], [3.334, 9.721, 9.43], [6.832, 4.262, 7.918], [8.852, 7.748, 8.693], [3.967, 2.181, 0.119], [2.254, 9.403, 5.51], [4.179, 1.103, 6.784], [4.07, 10.135, 2.933], [9.712, 5.085, 6.648], [8.868, 2.681, 9.849]]}}, "structure_relaxed_by_dft": {"cubic_cell_side_angstrom": 10.595, "positions_angstrom": {"O": [[6.716, 9.483, 5.125], [5.053, 5.357, 8.536], [6.002, 0.18, 3.113], [5.312, 7.812, 7.164], [6.545, 4.465, 3.493], [4.212, 6.882, 10.534], [1.689, 4.688, 3.038], [7.941, 1.619, 3.696], [2.232, 2.547, 1.216], [2.106, 1.862, 7.345], [8.861, 0.591, 6.038], [10.191, 8.628, 9.92], [7.839, 0.949, 10.474], [5.774, 1.983, 1.037], [2.177, 0.604, 3.042], [4.447, 4.252, 0.509], [3.425, 5.045, 5.375], [0.687, 8.278, 4.464], [6.536, 7.202, 4.042], [8.111, 9.639, 9.08], [9.156, 4.851, 2.48], [0.69, 0.209, 5.49], [4.235, 3.355, 3.227], [0.945, 6.946, 2.26], [10.555, 9.468, 1.706], [7.475, 7.308, 10.183], [2.066, 0.844, 9.774], [1.686, 2.895, 5.198], [5.494, 1.761, 5.126], [8.57, 7.365, 2.411], [0.629, 8.717, 6.9], [2.223, 9.157, 0.586], [10.2, 1.632, 8.362], [3.989, 6.038, 2.909], [4.484, 0.998, 8.995], [0.164, 2.598, 2.683], [7.827, 4.524, 10.184], [5.384, 8.607, 1.924], [3.184, 9.948, 7.392], [2.877, 7.449, 6.069], [6.207, 0.426, 7.054], [5.34, 9.269, 9.814], [2.185, 7.902, 8.953], [3.126, 8.501, 3.737], [8.627, 8.479, 6.728], [10.413, 6.437, 8.108], [3.739, 0.347, 1.029], [6.992, 3.475, 6.188], [0.905, 5.842, 5.804], [0.684, 3.773, 7.42], [0.146, 3.448, 10.277], [9.033, 9.268, 4.056], [5.78, 5.639, 6.042], [8.572, 6.059, 5.074], [1.92, 5.593, 0.109], [2.883, 3.434, 9.313], [2.689, 5.573, 7.863], [3.688, 0.154, 4.985], [9.98, 6.155, 0.315], [7.959, 9.99, 1.594], [8.41, 2.666, 1.491], [7.846, 6.188, 7.591], [8.871, 3.829, 8.0], [10.23, 0.908, 0.24], [6.835, 2.453, 8.872], [6.474, 6.053, 1.548], [4.19, 3.182, 6.826], [9.628, 3.385, 5.153]], "Ti": [[5.045, 4.877, 2.19], [4.322, 6.307, 6.954], [1.241, 2.355, 8.965], [10.255, 8.207, 2.937], [9.149, 10.069, 0.137], [1.377, 7.087, 7.343], [7.776, 5.899, 3.478], [2.402, 3.906, 6.63], [7.204, 1.27, 1.795], [9.826, 9.557, 5.696], [3.514, 5.191, 9.703], [8.168, 5.9, 0.623], [9.143, 3.024, 3.263], [5.668, 7.728, 0.344], [7.012, 0.728, 5.251]], "Zr": [[1.424, 0.426, 1.169], [7.095, 8.969, 3.142], [1.128, 7.523, 0.136], [2.275, 6.477, 4.069], [2.3, 2.724, 3.307], [5.307, 3.797, 5.075], [6.498, 0.377, 9.019], [0.535, 4.634, 1.337], [6.934, 7.456, 6.043], [10.582, 1.946, 6.323], [3.328, 9.705, 9.432], [6.816, 4.277, 7.955], [8.841, 7.754, 8.629], [3.964, 2.196, 0.11], [2.285, 9.4, 5.524], [4.208, 1.098, 6.775], [4.04, 10.101, 2.907], [9.677, 5.052, 6.614], [8.855, 2.682, 9.836]]}}, "run_times": ["melt and quench on the learned potential PET-MAD-S 1.6 (with VASP's single points, to correct its pressure), 6 runs (99 to 102 atoms): 5,077 to 9,983 s each on 4 vCPUs (AMD EPYC).", "r²SCAN+rVV10 relaxation in VASP, 6 runs (99 to 102 atoms): 712 to 1,069 s each on 16 vCPUs (AMD EPYC, Intel Xeon).", "r²SCAN response to a field in VASP, 4 runs (99 to 102 atoms): 1,894 to 2,543 s each on 16 vCPUs (AMD EPYC).", "r²SCAN+rVV10 force constants in VASP, 4 runs (99 to 102 atoms): 673 to 1,134 s each on 16 vCPUs (AMD EPYC, Intel Xeon).", "r²SCAN+rVV10 elastic constants in VASP, 5 runs (99 to 102 atoms): 863 to 1,939 s each on 16 vCPUs (AMD EPYC, Intel Xeon).", "HSE06 levels in VASP, 4 runs (99 to 102 atoms): 214 to 409 s each on 16 vCPUs (AMD EPYC, Intel Xeon).", "r²SCAN optical spectrum in VASP, 4 runs (99 to 102 atoms): 408 to 955 s each on 16 vCPUs (AMD EPYC, Intel Xeon).", "r²SCAN+rVV10 elastic constants in VASP, with no result: 1,413 s on 16 vCPUs (AMD EPYC)."]}